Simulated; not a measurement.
{"formula": "Na2SeS", "space_group": "P-6m2", "property": "effective masses", "method": {"name": "r²SCAN without spin–orbit coupling or phonons, as the bare bands' conductivity masses, averaged over each edge's carriers at 300 K", "program": "The DFT code and BoltzTraP2 26.3.1", "known_error": "In our tests against HSE06 with spin–orbit coupling, r²SCAN's mean masses were 8% off for the electrons of 12 semiconductors and 13% off for the holes of nine, which were mostly too light."}, "notes": ["A carrier's mass is the harmonic mean over directions.", "The distance to the next band is the least at one k-point, among the states within 0.1 eV of the edge.", "Spin–orbit coupling splits a degenerate valence top, and can make the holes' density-of-states mass lighter.", "The remaining notes are on the crystal's structure and ground state.", "The gap in r²SCAN is typically 20 to 30% too narrow, by our tests."], "values": {"electron_mass_mₑ": 0.5, "electron_masses_by_direction_mₑ": {"in the ab plane": 0.62, "along c": 0.36}, "electron_density_of_states_mass_mₑ": 0.48, "effective_density_of_conduction_states_at_300_K_per_cm3": 8.3e+18, "conduction_bottom_at": "Γ", "distance_to_the_next_conduction_band_eV": 1.44, "hole_mass_mₑ": 2.1, "hole_masses_by_direction_mₑ": {"in the ab plane": 2.9, "along c": 1.3}, "hole_density_of_states_mass_mₑ": 3.9, "effective_density_of_valence_states_at_300_K_per_cm3": 2e+20, "valence_top_at": "Γ", "distance_to_the_next_valence_band_eV": 0.0}, "structure": {"cell": {"a": 4.559, "c": 10.501}, "sites": [["Na", "1a", 0, 0, 0], ["Na", "1d", "1/3", "2/3", 0.5], ["Na", "2i", "2/3", "1/3", 0.2418], ["Se", "2g", 0, 0, 0.3837], ["S", "2h", "1/3", "2/3", 0.1028]], "relaxed_in": "r²SCAN", "starting_structure": "a calculated one from the Open Quantum Materials Database"}, "ground_state": {"method": "r²SCAN", "program": "dft", "energy_above_hull_meV_per_atom": 6, "magnetic_order": "none"}, "notes_on_the_results": {"notes": ["Two bands meet at the valence top, to within 5 meV."]}, "run_times": {"this_property": ["r²SCAN single point with band energies, 3 runs (8 atoms, 75 k-points): from 12 s (bands at 36 k-points) to 21 s (bands at 142 k-points) on 4 vCPUs (Intel Xeon), summing to 50 s.", "r²SCAN single point with band energies, 2 runs (8 atoms, 75 k-points, bands at 320 k-points): 9 to 10 s each on 16 vCPUs (AMD EPYC).", "BoltzTraP2, band interpolation and Boltzmann transport (8 atoms, 5 bands, 217 irreducible k-points): 7 s on 4 vCPUs (AMD EPYC).", "Together these used 8.9 vCPU-minutes."]}}